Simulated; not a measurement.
{"formula": "Hf3RuCu2", "space_group": "P4/mmm", "property": "a calculation that gave no result", "of": {"calculation": "magnetocrystalline anisotropy", "settings": {"functional": "r2SCAN", "self-consistent": false}}, "method": {"name": "magnetocrystalline anisotropy, for the crystal as relaxed in r²SCAN", "program": "dft"}, "notes": ["The remaining notes are on the crystal's structure and ground state.", "r²SCAN can give a metal moments that are too large, or that the real one lacks, and can choose the wrong order."], "structure": {"cell": {"a": 3.231, "c": 9.647}, "sites": [["Hf", "1a", 0, 0, 0], ["Hf", "2g", 0, 0, 0.3332], ["Ru", "1d", 0.5, 0.5, 0.5], ["Cu", "2h", 0.5, 0.5, 0.1688]], "relaxed_in": "r²SCAN", "starting_structure": "a calculated one from the Alexandria database"}, "ground_state": {"method": "r²SCAN", "program": "dft", "energy_above_hull_meV_per_atom": 62, "magnetic_order": "antiferromagnetic"}, "notes_on_the_results": {"notes": ["The anisotropy is not settled, since the spins' response to spin–orbit coupling could not be solved."]}, "run_times": {"this_calculation": ["r²SCAN single point with force-theorem magnetic anisotropy, stopped by an error (12 atoms, 196 k-points, spin-polarised): 26 s on 16 vCPUs (AMD EPYC)."]}}